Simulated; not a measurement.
{"series": "A molecule breaks one of a surface atom's bonds (the etchant: F₂; the proton's relay: none; the atom's end groups: F; the atom's bonds to the solid: 3; the kind of bond: one to the solid)", "what_changes": "the surface and its site, and where an atom has unlike bonds the one that breaks", "about": "These values are gathered from the members' own records, and the series may have further members that aren't given here. A pair of members is compared in the methods that have both. The methods disagree on it if two put it in opposite orders, each by more than any stated margin, and it's otherwise too close to tell if one is within that margin. Signs are counted likewise. A percentage is null where the mean size is within the margin. Agreement between methods doesn't show that they're right.", "quantities": [{"quantity": "the largest rise on the whole way from the reactants to the products, any desorption included, in eV", "methods_and_checks": [{"for": ["Ge(100)-(2×1), with one F on each dimer atom; site 1; (*Ge)₂(*GeF)GeF; bond to *Ge (a back bond)", "Ge(100)-(2×1), with one F on each dimer atom; site 1; (*Ge)₂(*GeF)GeF; bond to *GeF (a dimer bond)", "Ge(100)-(2×1), with one H on each dimer atom; site 1; (*Ge)₂(*GeH)GeF; bond to *Ge (a back bond)", "Ge(100)-(2×1), with one H on each dimer atom; site 1; (*Ge)₂(*GeH)GeF; bond to *GeH (a dimer bond)", "Ge(110), with one F on each top Ge atom; site 1; (*Ge)(*GeF)₂GeF; bond to *Ge (a back bond)", "Ge(110), with one H on each top Ge atom; site 1; (*Ge)(*GeH)₂GeF; bond to *Ge (a back bond)", "Ge(111), with one H on each top Ge atom; site 1; (*Ge)₃GeF; bond to *Ge (a back bond)", "Si(110), with one F on each top Si atom; site 1; (*Si)(*SiF)₂SiF; bond to *Si (a back bond)", "Si(110), with one H on each top Si atom; site 1; (*Si)(*SiH)₂SiF; bond to *Si (a back bond)", "Si₀.₅Ge₀.₅(100)-(2×1), with one F on each dimer atom; site 2; (*Ge)(*GeF)(*Si)SiF; bond to *Ge (a back bond)", "Si₀.₅Ge₀.₅(100)-(2×1), with one F on each dimer atom; site 2; (*Ge)(*GeF)(*Si)SiF; bond to *Si (a back bond)", "Si₀.₅Ge₀.₅(100)-(2×1), with one F on each dimer atom; site 4; (*Ge)₂(*GeF)SiF; bond to *Ge (a back bond)", "Si₀.₅Ge₀.₅(100)-(2×1), with one F on each dimer atom; site 5; (*Ge)(*Si)(*SiF)GeF; bond to *Ge (a back bond)", "Si₀.₅Ge₀.₅(100)-(2×1), with one F on each dimer atom; site 5; (*Ge)(*Si)(*SiF)GeF; bond to *Si (a back bond)", "Si₀.₅Ge₀.₅(100)-(2×1), with one F on each dimer atom; site 5; (*Ge)(*Si)(*SiF)GeF; bond to *SiF (a dimer bond)", "Si₀.₅Ge₀.₅(100)-(2×1), with one F on each dimer atom; site 6; (*GeF)(*Si)₂SiF; bond to *GeF (a dimer bond)", "Si₀.₅Ge₀.₅(100)-(2×1), with one F on each dimer atom; site 6; (*GeF)(*Si)₂SiF; bond to *Si (a back bond)", "amorphous SiO₂ with 4.1 OH per nm²; site 1; (*O)₃SiF; bond to *O (a back bond)", "amorphous Si₃N₄ with 4.3 F and 4.3 NH per nm²; site 1; (*N)₃SiF; bond to *N (a back bond)", "amorphous Si₃N₄ with 4.3 F and 4.3 NH per nm²; site 2; (*N)₂(*NH)SiF; bond to *NH (a back bond)", "β-Si₃N₄(0001) with 6.0 NH₂ and 6.0 NH per nm²; site 1; (*N)₂(*NH)SiF; bond to *NH (a back bond)"], "about": "Plane-wave PAW DFT on slabs in VASP 6.6.1, with no zero-point terms. A learned potential proposed the structures, r²SCAN+rVV10 converged them, and any other method is a single point on those. Where 17 saddles from the same search were set against experiments, mostly for small molecules on silicon and metals, r²SCAN+rVV10's energy from the gas was off by 0.38 eV on average (70% of their mean size), and too low in 16. Against seven measured activation energies of eliminations from silanes, halodisilanes and germanes in the gas, r²SCAN+rVV10 with zero-point terms was off by 0.18 eV on average (8%), and missed our mark on the changes between like reactions (0.28 eV off, or about 100% of their mean size). On those molecules ωB97M-V (7%) and CCSD(T) (5%) met our marks. The highest step of one atom's removal didn't predict the measured activation energies of eight whole etches of Si and SiO₂, and missed our mark. Three of those, all by halogens or their atoms, had a stage for which no path to a stable product was found, and the other five were off by 0.8 eV on average (about 80%). These checks, and any counts of repeated searches, are from calculations in our DFT code, another code. The quickest 26 of 28 steps that were searched afresh in both codes had the same sort of outcome, though in one a search found only a part of the path. Their r²SCAN+rVV10 barriers and other energies differed by a mean 0.018 eV (under 2%), and by at most 0.05 eV but for two reaction energies (0.13 and 0.28 eV), whose searches probably found different products. The other 2 weren't compared. RPBE has no dispersion term, so can put a state that dispersion binds, as it does a large adsorbed molecule, far too high. The methods' agreement is therefore also counted without it."}, {"for": ["Ge(110), with one H on each top Ge atom; site 1; (*Ge)(*GeH)₂GeF; bond to *GeH (a chain bond)", "Si(110), with one F on each top Si atom; site 1; (*Si)(*SiF)₂SiF; bond to *SiF (a chain bond)", "Si(110), with one H on each top Si atom; site 1; (*Si)(*SiH)₂SiF; bond to *SiH (a chain bond)"], "about": "Plane-wave PAW DFT on slabs in VASP 6.6.1, with no zero-point terms. A learned potential proposed the structures, r²SCAN+rVV10 converged them, and any other method is a single point on those. Where 17 saddles from the same search were set against experiments, mostly for small molecules on silicon and metals, r²SCAN+rVV10's energy from the gas was off by 0.38 eV on average (70% of their mean size), and too low in 16. Against seven measured activation energies of eliminations from silanes, halodisilanes and germanes in the gas, r²SCAN+rVV10 with zero-point terms was off by 0.18 eV on average (8%), and missed our mark on the changes between like reactions (0.28 eV off, or about 100% of their mean size). On those molecules ωB97M-V (7%) and CCSD(T) (5%) met our marks. The highest step of one atom's removal didn't predict the measured activation energies of eight whole etches of Si and SiO₂, and missed our mark. Three of those, all by halogens or their atoms, had a stage for which no path to a stable product was found, and the other five were off by 0.8 eV on average (about 80%). These checks, and any counts of repeated searches, are from calculations in our DFT code, another code. The quickest 26 of 28 steps that were searched afresh in both codes had the same sort of outcome, though in one a search found only a part of the path. Their r²SCAN+rVV10 barriers and other energies differed by a mean 0.018 eV (under 2%), and by at most 0.05 eV but for two reaction energies (0.13 and 0.28 eV), whose searches probably found different products. The other 2 weren't compared. RPBE has no dispersion term, so can put a state that dispersion binds, as it does a large adsorbed molecule, far too high. The methods' agreement is therefore also counted without it. A value “on a cluster” is a hybrid's on the slab, corrected to the named method on a cluster that is cut from it, and so isn't independent of that hybrid's."}], "members": [{"member": "Ge(100)-(2×1), with one F on each dimer atom; site 1; (*Ge)₂(*GeF)GeF; bond to *Ge (a back bond)", "note": "No path was found. A search for the etchant's first reaction there has a record of its own."}, {"member": "Ge(100)-(2×1), with one F on each dimer atom; site 1; (*Ge)₂(*GeF)GeF; bond to *GeF (a dimer bond)", "note": "No path was found. A search for the etchant's first reaction there has a record of its own."}, {"member": "Ge(100)-(2×1), with one H on each dimer atom; site 1; (*Ge)₂(*GeH)GeF; bond to *Ge (a back bond)", "note": "No path was found. A search for the etchant's first reaction there has a record of its own."}, {"member": "Ge(100)-(2×1), with one H on each dimer atom; site 1; (*Ge)₂(*GeH)GeF; bond to *GeH (a dimer bond)", "note": "No path was found. A search for the etchant's first reaction there has a record of its own. In r²SCAN+rVV10 a rough line to a product, with no converged saddle, rose by 0.14 eV, before any desorption."}, {"member": "Ge(110), with one F on each top Ge atom; site 1; (*Ge)(*GeF)₂GeF; bond to *Ge (a back bond)", "note": "No path was found. A search for the etchant's first reaction there has a record of its own. In the surface after the step F86 lies 2.3 Å under Ge49, where it may not get directly from the gas."}, {"member": "Ge(110), with one H on each top Ge atom; site 1; (*Ge)(*GeH)₂GeF; bond to *Ge (a back bond)", "note": "No path was found. A search for the etchant's first reaction there has a record of its own. In the surface after the step F86 lies 2.0 Å under Ge49, where it may not get directly from the gas."}, {"member": "Ge(110), with one H on each top Ge atom; site 1; (*Ge)(*GeH)₂GeF; bond to *GeH (a chain bond)", "note": "No saddle was found. Its own record lists a doubt. A search for the etchant's first reaction there has a record of its own. Its path was found by leading the etchant in along one line, and a free one may react elsewhere first. Its molecule's second half binds only later, and may well land elsewhere.", "r²SCAN+rVV10": 0.0}, {"member": "Ge(111), with one H on each top Ge atom; site 1; (*Ge)₃GeF; bond to *Ge (a back bond)", "note": "No path was found. A search for the etchant's first reaction there has a record of its own. In the surface after the step F74 lies 1.7 Å under Ge46, where it may not get directly from the gas."}, {"member": "Si(110), with one F on each top Si atom; site 1; (*Si)(*SiF)₂SiF; bond to *Si (a back bond)", "note": "No path was found. A search for the etchant's first reaction there has a record of its own. In the surface after the step F86 lies 2.1 Å under Si49, where it may not get directly from the gas."}, {"member": "Si(110), with one F on each top Si atom; site 1; (*Si)(*SiF)₂SiF; bond to *SiF (a chain bond)", "note": "Its own record lists a doubt. A search for the etchant's first reaction there has a record of its own. Its path was found by leading the etchant in along one line, and a free one may react elsewhere first. Its molecule's second half binds only later, and may well land elsewhere.", "r²SCAN+rVV10": 0.14, "CCSD(T) on a cluster": 0.4, "HSE06-D3(BJ)": 0.34, "rev-vdW-DF2": 0.08, "RPBE": 0.31, "ωB97M-V on a cluster": 0.42}, {"member": "Si(110), with one H on each top Si atom; site 1; (*Si)(*SiH)₂SiF; bond to *Si (a back bond)", "note": "No path was found. A search for the etchant's first reaction there has a record of its own. In the surface after the step F86 lies 2.0 Å under Si49, where it may not get directly from the gas."}, {"member": "Si(110), with one H on each top Si atom; site 1; (*Si)(*SiH)₂SiF; bond to *SiH (a chain bond)", "note": "No saddle was found. Its own record lists a doubt. A search for the etchant's first reaction there has a record of its own. Its path was found by leading the etchant in along one line, and a free one may react elsewhere first. Its molecule's second half binds only later, and may well land elsewhere.", "r²SCAN+rVV10": 0.0}, {"member": "Si₀.₅Ge₀.₅(100)-(2×1), with one F on each dimer atom; site 2; (*Ge)(*GeF)(*Si)SiF; bond to *Ge (a back bond)", "note": "No path was found. A search for the etchant's first reaction there has a record of its own."}, {"member": "Si₀.₅Ge₀.₅(100)-(2×1), with one F on each dimer atom; site 2; (*Ge)(*GeF)(*Si)SiF; bond to *Si (a back bond)", "note": "No path was found. A search for the etchant's first reaction there has a record of its own."}, {"member": "Si₀.₅Ge₀.₅(100)-(2×1), with one F on each dimer atom; site 4; (*Ge)₂(*GeF)SiF; bond to *Ge (a back bond)", "note": "No path was found. A search for the etchant's first reaction there has a record of its own."}, {"member": "Si₀.₅Ge₀.₅(100)-(2×1), with one F on each dimer atom; site 5; (*Ge)(*Si)(*SiF)GeF; bond to *Ge (a back bond)", "note": "No path was found. A search for the etchant's first reaction there has a record of its own."}, {"member": "Si₀.₅Ge₀.₅(100)-(2×1), with one F on each dimer atom; site 5; (*Ge)(*Si)(*SiF)GeF; bond to *Si (a back bond)", "note": "No path was found. A search for the etchant's first reaction there has a record of its own."}, {"member": "Si₀.₅Ge₀.₅(100)-(2×1), with one F on each dimer atom; site 5; (*Ge)(*Si)(*SiF)GeF; bond to *SiF (a dimer bond)", "note": "No path was found. A search for the etchant's first reaction there has a record of its own."}, {"member": "Si₀.₅Ge₀.₅(100)-(2×1), with one F on each dimer atom; site 6; (*GeF)(*Si)₂SiF; bond to *GeF (a dimer bond)", "note": "No path was found. A search for the etchant's first reaction there has a record of its own. In r²SCAN+rVV10 a rough line to a product, with no converged saddle, rose by 0.21 eV, before any desorption."}, {"member": "Si₀.₅Ge₀.₅(100)-(2×1), with one F on each dimer atom; site 6; (*GeF)(*Si)₂SiF; bond to *Si (a back bond)", "note": "No path was found."}, {"member": "amorphous SiO₂ with 4.1 OH per nm²; site 1; (*O)₃SiF; bond to *O (a back bond)", "note": "No path was found. It counts from a form of the surface 0.25 eV below the prepared one."}, {"member": "amorphous Si₃N₄ with 4.3 F and 4.3 NH per nm²; site 1; (*N)₃SiF; bond to *N (a back bond)", "note": "No path was found. A search for the etchant's first reaction there has a record of its own."}, {"member": "amorphous Si₃N₄ with 4.3 F and 4.3 NH per nm²; site 2; (*N)₂(*NH)SiF; bond to *NH (a back bond)", "note": "No path was found. The bond may stay as a dative one, so this is an addition across it. A search for the etchant's first reaction there has a record of its own."}, {"member": "β-Si₃N₄(0001) with 6.0 NH₂ and 6.0 NH per nm²; site 1; (*N)₂(*NH)SiF; bond to *NH (a back bond)", "note": "No path was found. A search for the etchant's first reaction there has a record of its own."}]}, {"quantity": "the adsorption energy, in eV", "methods_and_checks": [{"for": ["Ge(100)-(2×1), with one F on each dimer atom; site 1; (*Ge)₂(*GeF)GeF; bond to *Ge (a back bond)", "Si₀.₅Ge₀.₅(100)-(2×1), with one F on each dimer atom; site 5; (*Ge)(*Si)(*SiF)GeF; bond to *SiF (a dimer bond)", "amorphous SiO₂ with 4.1 OH per nm²; site 1; (*O)₃SiF; bond to *O (a back bond)"], "about": "Plane-wave PAW DFT on slabs in VASP 6.6.1, with no zero-point terms. A learned potential proposed the structures, r²SCAN+rVV10 converged them, and any other method is a single point on those. Where 17 saddles from the same search were set against experiments, mostly for small molecules on silicon and metals, r²SCAN+rVV10's energy from the gas was off by 0.38 eV on average (70% of their mean size), and too low in 16. Against seven measured activation energies of eliminations from silanes, halodisilanes and germanes in the gas, r²SCAN+rVV10 with zero-point terms was off by 0.18 eV on average (8%), and missed our mark on the changes between like reactions (0.28 eV off, or about 100% of their mean size). On those molecules ωB97M-V (7%) and CCSD(T) (5%) met our marks. The highest step of one atom's removal didn't predict the measured activation energies of eight whole etches of Si and SiO₂, and missed our mark. Three of those, all by halogens or their atoms, had a stage for which no path to a stable product was found, and the other five were off by 0.8 eV on average (about 80%). These checks, and any counts of repeated searches, are from calculations in our DFT code, another code. The quickest 26 of 28 steps that were searched afresh in both codes had the same sort of outcome, though in one a search found only a part of the path. Their r²SCAN+rVV10 barriers and other energies differed by a mean 0.018 eV (under 2%), and by at most 0.05 eV but for two reaction energies (0.13 and 0.28 eV), whose searches probably found different products. The other 2 weren't compared. RPBE has no dispersion term, so can put a state that dispersion binds, as it does a large adsorbed molecule, far too high. The methods' agreement is therefore also counted without it."}, {"for": ["Si(110), with one F on each top Si atom; site 1; (*Si)(*SiF)₂SiF; bond to *SiF (a chain bond)"], "about": "Plane-wave PAW DFT on slabs in VASP 6.6.1, with no zero-point terms. A learned potential proposed the structures, r²SCAN+rVV10 converged them, and any other method is a single point on those. Where 17 saddles from the same search were set against experiments, mostly for small molecules on silicon and metals, r²SCAN+rVV10's energy from the gas was off by 0.38 eV on average (70% of their mean size), and too low in 16. Against seven measured activation energies of eliminations from silanes, halodisilanes and germanes in the gas, r²SCAN+rVV10 with zero-point terms was off by 0.18 eV on average (8%), and missed our mark on the changes between like reactions (0.28 eV off, or about 100% of their mean size). On those molecules ωB97M-V (7%) and CCSD(T) (5%) met our marks. The highest step of one atom's removal didn't predict the measured activation energies of eight whole etches of Si and SiO₂, and missed our mark. Three of those, all by halogens or their atoms, had a stage for which no path to a stable product was found, and the other five were off by 0.8 eV on average (about 80%). These checks, and any counts of repeated searches, are from calculations in our DFT code, another code. The quickest 26 of 28 steps that were searched afresh in both codes had the same sort of outcome, though in one a search found only a part of the path. Their r²SCAN+rVV10 barriers and other energies differed by a mean 0.018 eV (under 2%), and by at most 0.05 eV but for two reaction energies (0.13 and 0.28 eV), whose searches probably found different products. The other 2 weren't compared. RPBE has no dispersion term, so can put a state that dispersion binds, as it does a large adsorbed molecule, far too high. The methods' agreement is therefore also counted without it. A value “on a cluster” is a hybrid's on the slab, corrected to the named method on a cluster that is cut from it, and so isn't independent of that hybrid's."}], "members": [{"member": "Ge(100)-(2×1), with one F on each dimer atom; site 1; (*Ge)₂(*GeF)GeF; bond to *Ge (a back bond)", "note": "Its own record lists a doubt. A search for the etchant's first reaction there has a record of its own.", "r²SCAN+rVV10": -0.27, "HSE06-D3(BJ)": -0.04, "rev-vdW-DF2": -0.19, "RPBE": 0.18}, {"member": "Si(110), with one F on each top Si atom; site 1; (*Si)(*SiF)₂SiF; bond to *SiF (a chain bond)", "note": "Its own record lists a doubt. A search for the etchant's first reaction there has a record of its own.", "r²SCAN+rVV10": -0.15, "CCSD(T) on a cluster": -0.08, "HSE06-D3(BJ)": -0.05, "rev-vdW-DF2": -0.1, "RPBE": 0.1, "ωB97M-V on a cluster": -0.08}, {"member": "Si₀.₅Ge₀.₅(100)-(2×1), with one F on each dimer atom; site 5; (*Ge)(*Si)(*SiF)GeF; bond to *SiF (a dimer bond)", "note": "Its own record lists a doubt. A search for the etchant's first reaction there has a record of its own.", "r²SCAN+rVV10": -0.29, "HSE06-D3(BJ)": -0.06, "rev-vdW-DF2": -0.23, "RPBE": 0.13}, {"member": "amorphous SiO₂ with 4.1 OH per nm²; site 1; (*O)₃SiF; bond to *O (a back bond)", "note": "Its own record lists a doubt. It counts from a form of the surface 0.25 eV below the prepared one.", "r²SCAN+rVV10": -0.28, "HSE06-D3(BJ)": -0.11, "rev-vdW-DF2": -0.25, "RPBE": 0.05}], "agreement": {"margin": 0.03, "all methods but RPBE and CCSD(T) on a cluster and ωB97M-V on a cluster": {"on_each_member's_sign": {"agree": 4, "disagree": 0}, "on_each_pair's_order": {"agree": 1, "disagree": 0, "too_close_to_tell": 5}}, "all methods": {"on_each_member's_sign": {"agree": 0, "disagree": 4}, "on_each_pair's_order": {"agree": 1, "disagree": 1, "too_close_to_tell": 4}}, "HSE06-D3(BJ) against r²SCAN+rVV10": {"on_each_member's_sign": {"agree": 4, "disagree": 0}, "on_each_pair's_order": {"agree": 1, "disagree": 0, "too_close_to_tell": 5}, "mean_difference": 0.182, "mean_absolute_difference_as_percent_of_the_mean_size": 73.7, "mean_absolute_difference_in_changes_between_members_as_percent_of_their_mean_size": 104.7}, "rev-vdW-DF2 against r²SCAN+rVV10": {"on_each_member's_sign": {"agree": 4, "disagree": 0}, "on_each_pair's_order": {"agree": 3, "disagree": 0, "too_close_to_tell": 3}, "mean_difference": 0.055, "mean_absolute_difference_as_percent_of_the_mean_size": 22.2, "mean_absolute_difference_in_changes_between_members_as_percent_of_their_mean_size": 37.2}, "RPBE against r²SCAN+rVV10": {"on_each_member's_sign": {"agree": 0, "disagree": 4}, "on_each_pair's_order": {"agree": 1, "disagree": 1, "too_close_to_tell": 4}, "mean_difference": 0.362, "mean_absolute_difference_as_percent_of_the_mean_size": 146.5, "mean_absolute_difference_in_changes_between_members_as_percent_of_their_mean_size": 160.5}}}, {"quantity": "the reaction energy, in eV", "methods_and_checks": [{"for": ["Ge(100)-(2×1), with one F on each dimer atom; site 1; (*Ge)₂(*GeF)GeF; bond to *Ge (a back bond)", "Ge(100)-(2×1), with one F on each dimer atom; site 1; (*Ge)₂(*GeF)GeF; bond to *GeF (a dimer bond)", "Ge(100)-(2×1), with one H on each dimer atom; site 1; (*Ge)₂(*GeH)GeF; bond to *Ge (a back bond)", "Ge(100)-(2×1), with one H on each dimer atom; site 1; (*Ge)₂(*GeH)GeF; bond to *GeH (a dimer bond)", "Ge(110), with one F on each top Ge atom; site 1; (*Ge)(*GeF)₂GeF; bond to *Ge (a back bond)", "Ge(110), with one H on each top Ge atom; site 1; (*Ge)(*GeH)₂GeF; bond to *Ge (a back bond)", "Ge(111), with one H on each top Ge atom; site 1; (*Ge)₃GeF; bond to *Ge (a back bond)", "Si(110), with one F on each top Si atom; site 1; (*Si)(*SiF)₂SiF; bond to *Si (a back bond)", "Si(110), with one H on each top Si atom; site 1; (*Si)(*SiH)₂SiF; bond to *Si (a back bond)", "Si₀.₅Ge₀.₅(100)-(2×1), with one F on each dimer atom; site 2; (*Ge)(*GeF)(*Si)SiF; bond to *Ge (a back bond)", "Si₀.₅Ge₀.₅(100)-(2×1), with one F on each dimer atom; site 2; (*Ge)(*GeF)(*Si)SiF; bond to *Si (a back bond)", "Si₀.₅Ge₀.₅(100)-(2×1), with one F on each dimer atom; site 4; (*Ge)₂(*GeF)SiF; bond to *Ge (a back bond)", "Si₀.₅Ge₀.₅(100)-(2×1), with one F on each dimer atom; site 5; (*Ge)(*Si)(*SiF)GeF; bond to *Ge (a back bond)", "Si₀.₅Ge₀.₅(100)-(2×1), with one F on each dimer atom; site 5; (*Ge)(*Si)(*SiF)GeF; bond to *Si (a back bond)", "Si₀.₅Ge₀.₅(100)-(2×1), with one F on each dimer atom; site 5; (*Ge)(*Si)(*SiF)GeF; bond to *SiF (a dimer bond)", "Si₀.₅Ge₀.₅(100)-(2×1), with one F on each dimer atom; site 6; (*GeF)(*Si)₂SiF; bond to *GeF (a dimer bond)", "Si₀.₅Ge₀.₅(100)-(2×1), with one F on each dimer atom; site 6; (*GeF)(*Si)₂SiF; bond to *Si (a back bond)", "amorphous SiO₂ with 4.1 OH per nm²; site 1; (*O)₃SiF; bond to *O (a back bond)", "amorphous Si₃N₄ with 4.3 F and 4.3 NH per nm²; site 1; (*N)₃SiF; bond to *N (a back bond)", "amorphous Si₃N₄ with 4.3 F and 4.3 NH per nm²; site 2; (*N)₂(*NH)SiF; bond to *NH (a back bond)", "β-Si₃N₄(0001) with 6.0 NH₂ and 6.0 NH per nm²; site 1; (*N)₂(*NH)SiF; bond to *NH (a back bond)"], "about": "Plane-wave PAW DFT on slabs in VASP 6.6.1, with no zero-point terms. A learned potential proposed the structures, r²SCAN+rVV10 converged them, and any other method is a single point on those. Where 17 saddles from the same search were set against experiments, mostly for small molecules on silicon and metals, r²SCAN+rVV10's energy from the gas was off by 0.38 eV on average (70% of their mean size), and too low in 16. Against seven measured activation energies of eliminations from silanes, halodisilanes and germanes in the gas, r²SCAN+rVV10 with zero-point terms was off by 0.18 eV on average (8%), and missed our mark on the changes between like reactions (0.28 eV off, or about 100% of their mean size). On those molecules ωB97M-V (7%) and CCSD(T) (5%) met our marks. The highest step of one atom's removal didn't predict the measured activation energies of eight whole etches of Si and SiO₂, and missed our mark. Three of those, all by halogens or their atoms, had a stage for which no path to a stable product was found, and the other five were off by 0.8 eV on average (about 80%). These checks, and any counts of repeated searches, are from calculations in our DFT code, another code. The quickest 26 of 28 steps that were searched afresh in both codes had the same sort of outcome, though in one a search found only a part of the path. Their r²SCAN+rVV10 barriers and other energies differed by a mean 0.018 eV (under 2%), and by at most 0.05 eV but for two reaction energies (0.13 and 0.28 eV), whose searches probably found different products. The other 2 weren't compared. RPBE has no dispersion term, so can put a state that dispersion binds, as it does a large adsorbed molecule, far too high. The methods' agreement is therefore also counted without it."}, {"for": ["Ge(110), with one H on each top Ge atom; site 1; (*Ge)(*GeH)₂GeF; bond to *GeH (a chain bond)", "Si(110), with one F on each top Si atom; site 1; (*Si)(*SiF)₂SiF; bond to *SiF (a chain bond)", "Si(110), with one H on each top Si atom; site 1; (*Si)(*SiH)₂SiF; bond to *SiH (a chain bond)"], "about": "Plane-wave PAW DFT on slabs in VASP 6.6.1, with no zero-point terms. A learned potential proposed the structures, r²SCAN+rVV10 converged them, and any other method is a single point on those. Where 17 saddles from the same search were set against experiments, mostly for small molecules on silicon and metals, r²SCAN+rVV10's energy from the gas was off by 0.38 eV on average (70% of their mean size), and too low in 16. Against seven measured activation energies of eliminations from silanes, halodisilanes and germanes in the gas, r²SCAN+rVV10 with zero-point terms was off by 0.18 eV on average (8%), and missed our mark on the changes between like reactions (0.28 eV off, or about 100% of their mean size). On those molecules ωB97M-V (7%) and CCSD(T) (5%) met our marks. The highest step of one atom's removal didn't predict the measured activation energies of eight whole etches of Si and SiO₂, and missed our mark. Three of those, all by halogens or their atoms, had a stage for which no path to a stable product was found, and the other five were off by 0.8 eV on average (about 80%). These checks, and any counts of repeated searches, are from calculations in our DFT code, another code. The quickest 26 of 28 steps that were searched afresh in both codes had the same sort of outcome, though in one a search found only a part of the path. Their r²SCAN+rVV10 barriers and other energies differed by a mean 0.018 eV (under 2%), and by at most 0.05 eV but for two reaction energies (0.13 and 0.28 eV), whose searches probably found different products. The other 2 weren't compared. RPBE has no dispersion term, so can put a state that dispersion binds, as it does a large adsorbed molecule, far too high. The methods' agreement is therefore also counted without it. A value “on a cluster” is a hybrid's on the slab, corrected to the named method on a cluster that is cut from it, and so isn't independent of that hybrid's."}], "members": [{"member": "Ge(100)-(2×1), with one F on each dimer atom; site 1; (*Ge)₂(*GeF)GeF; bond to *Ge (a back bond)", "note": "Its own record lists a doubt. A search for the etchant's first reaction there has a record of its own.", "r²SCAN+rVV10": -5.81, "HSE06-D3(BJ)": -5.47, "rev-vdW-DF2": -5.49, "RPBE": -4.91}, {"member": "Ge(100)-(2×1), with one F on each dimer atom; site 1; (*Ge)₂(*GeF)GeF; bond to *GeF (a dimer bond)", "note": "Its own record lists a doubt. A search for the etchant's first reaction there has a record of its own.", "r²SCAN+rVV10": -6.86, "HSE06-D3(BJ)": -6.58, "rev-vdW-DF2": -6.42, "RPBE": -5.74}, {"member": "Ge(100)-(2×1), with one H on each dimer atom; site 1; (*Ge)₂(*GeH)GeF; bond to *Ge (a back bond)", "note": "Its own record lists a doubt. A search for the etchant's first reaction there has a record of its own.", "r²SCAN+rVV10": -5.99, "HSE06-D3(BJ)": -5.69, "rev-vdW-DF2": -5.66, "RPBE": -5.1}, {"member": "Ge(100)-(2×1), with one H on each dimer atom; site 1; (*Ge)₂(*GeH)GeF; bond to *GeH (a dimer bond)", "note": "Its own record lists a doubt. A search for the etchant's first reaction there has a record of its own.", "r²SCAN+rVV10": -6.67, "HSE06-D3(BJ)": -6.44, "rev-vdW-DF2": -6.29, "RPBE": -5.65}, {"member": "Ge(110), with one F on each top Ge atom; site 1; (*Ge)(*GeF)₂GeF; bond to *Ge (a back bond)", "note": "Its own record lists a doubt. A search for the etchant's first reaction there has a record of its own. In the surface after the step F86 lies 2.3 Å under Ge49, where it may not get directly from the gas.", "r²SCAN+rVV10": -6.22, "HSE06-D3(BJ)": -5.81, "rev-vdW-DF2": -5.95, "RPBE": -5.49}, {"member": "Ge(110), with one H on each top Ge atom; site 1; (*Ge)(*GeH)₂GeF; bond to *Ge (a back bond)", "note": "Its own record lists a doubt. A search for the etchant's first reaction there has a record of its own. In the surface after the step F86 lies 2.0 Å under Ge49, where it may not get directly from the gas.", "r²SCAN+rVV10": -6.17, "HSE06-D3(BJ)": -5.93, "rev-vdW-DF2": -5.91, "RPBE": -5.56}, {"member": "Ge(110), with one H on each top Ge atom; site 1; (*Ge)(*GeH)₂GeF; bond to *GeH (a chain bond)", "note": "Its own record lists a doubt. A search for the etchant's first reaction there has a record of its own.", "r²SCAN+rVV10": -5.72, "HSE06-D3(BJ)": -5.45, "rev-vdW-DF2": -5.38, "RPBE": -4.7, "ωB97M-V on a cluster": -5.73}, {"member": "Ge(111), with one H on each top Ge atom; site 1; (*Ge)₃GeF; bond to *Ge (a back bond)", "note": "Its own record lists a doubt. A search for the etchant's first reaction there has a record of its own. In the surface after the step F74 lies 1.7 Å under Ge46, where it may not get directly from the gas.", "r²SCAN+rVV10": -5.72, "HSE06-D3(BJ)": -5.4, "rev-vdW-DF2": -5.4, "RPBE": -4.69}, {"member": "Si(110), with one F on each top Si atom; site 1; (*Si)(*SiF)₂SiF; bond to *Si (a back bond)", "note": "Its own record lists a doubt. A search for the etchant's first reaction there has a record of its own. In the surface after the step F86 lies 2.1 Å under Si49, where it may not get directly from the gas.", "r²SCAN+rVV10": -7.43, "HSE06-D3(BJ)": -7.04, "rev-vdW-DF2": -7.0, "RPBE": -6.44}, {"member": "Si(110), with one F on each top Si atom; site 1; (*Si)(*SiF)₂SiF; bond to *SiF (a chain bond)", "note": "Its own record lists a doubt. A search for the etchant's first reaction there has a record of its own.", "r²SCAN+rVV10": -7.06, "CCSD(T) on a cluster": -6.98, "HSE06-D3(BJ)": -6.66, "rev-vdW-DF2": -6.48, "RPBE": -5.55, "ωB97M-V on a cluster": -7.06}, {"member": "Si(110), with one H on each top Si atom; site 1; (*Si)(*SiH)₂SiF; bond to *Si (a back bond)", "note": "Its own record lists a doubt. A search for the etchant's first reaction there has a record of its own. In the surface after the step F86 lies 2.0 Å under Si49, where it may not get directly from the gas.", "r²SCAN+rVV10": -7.6, "HSE06-D3(BJ)": -7.32, "rev-vdW-DF2": -7.2, "RPBE": -6.75}, {"member": "Si(110), with one H on each top Si atom; site 1; (*Si)(*SiH)₂SiF; bond to *SiH (a chain bond)", "note": "Its own record lists a doubt. A search for the etchant's first reaction there has a record of its own.", "r²SCAN+rVV10": -7.07, "CCSD(T) on a cluster": -7.11, "HSE06-D3(BJ)": -6.82, "rev-vdW-DF2": -6.63, "RPBE": -5.89, "ωB97M-V on a cluster": -7.2}, {"member": "Si₀.₅Ge₀.₅(100)-(2×1), with one F on each dimer atom; site 2; (*Ge)(*GeF)(*Si)SiF; bond to *Ge (a back bond)", "note": "Its own record lists a doubt. A search for the etchant's first reaction there has a record of its own.", "r²SCAN+rVV10": -6.61, "HSE06-D3(BJ)": -6.27, "rev-vdW-DF2": -6.2, "RPBE": -5.53}, {"member": "Si₀.₅Ge₀.₅(100)-(2×1), with one F on each dimer atom; site 2; (*Ge)(*GeF)(*Si)SiF; bond to *Si (a back bond)", "note": "Its own record lists a doubt. A search for the etchant's first reaction there has a record of its own.", "r²SCAN+rVV10": -7.37, "HSE06-D3(BJ)": -7.05, "rev-vdW-DF2": -6.94, "RPBE": -6.31}, {"member": "Si₀.₅Ge₀.₅(100)-(2×1), with one F on each dimer atom; site 4; (*Ge)₂(*GeF)SiF; bond to *Ge (a back bond)", "note": "Its own record lists a doubt. A search for the etchant's first reaction there has a record of its own.", "r²SCAN+rVV10": -6.65, "HSE06-D3(BJ)": -6.32, "rev-vdW-DF2": -6.28, "RPBE": -5.66}, {"member": "Si₀.₅Ge₀.₅(100)-(2×1), with one F on each dimer atom; site 5; (*Ge)(*Si)(*SiF)GeF; bond to *Ge (a back bond)", "note": "Its own record lists a doubt. A search for the etchant's first reaction there has a record of its own.", "r²SCAN+rVV10": -5.71, "HSE06-D3(BJ)": -5.37, "rev-vdW-DF2": -5.37, "RPBE": -4.72}, {"member": "Si₀.₅Ge₀.₅(100)-(2×1), with one F on each dimer atom; site 5; (*Ge)(*Si)(*SiF)GeF; bond to *Si (a back bond)", "note": "Its own record lists a doubt. A search for the etchant's first reaction there has a record of its own.", "r²SCAN+rVV10": -6.46, "HSE06-D3(BJ)": -6.12, "rev-vdW-DF2": -6.11, "RPBE": -5.5}, {"member": "Si₀.₅Ge₀.₅(100)-(2×1), with one F on each dimer atom; site 5; (*Ge)(*Si)(*SiF)GeF; bond to *SiF (a dimer bond)", "note": "Its own record lists a doubt. A search for the etchant's first reaction there has a record of its own.", "r²SCAN+rVV10": -7.74, "HSE06-D3(BJ)": -7.45, "rev-vdW-DF2": -7.26, "RPBE": -6.58}, {"member": "Si₀.₅Ge₀.₅(100)-(2×1), with one F on each dimer atom; site 6; (*GeF)(*Si)₂SiF; bond to *GeF (a dimer bond)", "note": "Its own record lists a doubt. A search for the etchant's first reaction there has a record of its own.", "r²SCAN+rVV10": -7.74, "HSE06-D3(BJ)": -7.46, "rev-vdW-DF2": -7.26, "RPBE": -6.58}, {"member": "Si₀.₅Ge₀.₅(100)-(2×1), with one F on each dimer atom; site 6; (*GeF)(*Si)₂SiF; bond to *Si (a back bond)", "note": "Its own record lists a doubt.", "r²SCAN+rVV10": -7.37, "HSE06-D3(BJ)": -7.03, "rev-vdW-DF2": -6.95, "RPBE": -6.3}, {"member": "amorphous SiO₂ with 4.1 OH per nm²; site 1; (*O)₃SiF; bond to *O (a back bond)", "note": "Its own record lists a doubt. It counts from a form of the surface 0.25 eV below the prepared one.", "r²SCAN+rVV10": -2.36, "HSE06-D3(BJ)": -2.31, "rev-vdW-DF2": -2.3, "RPBE": -2.2}, {"member": "amorphous Si₃N₄ with 4.3 F and 4.3 NH per nm²; site 1; (*N)₃SiF; bond to *N (a back bond)", "note": "Its own record lists a doubt. A search for the etchant's first reaction there has a record of its own.", "r²SCAN+rVV10": -4.16, "HSE06-D3(BJ)": -3.89, "rev-vdW-DF2": -3.84, "RPBE": -3.29}, {"member": "amorphous Si₃N₄ with 4.3 F and 4.3 NH per nm²; site 2; (*N)₂(*NH)SiF; bond to *NH (a back bond)", "note": "Its own record lists a doubt. The bond may stay as a dative one, so this is an addition across it. A search for the etchant's first reaction there has a record of its own. It's to the lowest product found. In the lowest product F96 bridges Si31 and Si62, which the equation doesn't show. In the lowest product one of the etchant's atoms bridges two others.", "r²SCAN+rVV10": -2.24, "HSE06-D3(BJ)": -2.03, "rev-vdW-DF2": -2.09, "RPBE": -1.16}, {"member": "β-Si₃N₄(0001) with 6.0 NH₂ and 6.0 NH per nm²; site 1; (*N)₂(*NH)SiF; bond to *NH (a back bond)", "note": "Its own record lists a doubt. A search for the etchant's first reaction there has a record of its own.", "r²SCAN+rVV10": -0.9, "HSE06-D3(BJ)": -0.49, "rev-vdW-DF2": -0.79, "RPBE": 0.03}], "agreement": {"margin": 0.03, "all methods but RPBE and ωB97M-V on a cluster and CCSD(T) on a cluster": {"on_each_member's_sign": {"agree": 24, "disagree": 0}, "on_each_pair's_order": {"agree": 265, "disagree": 1, "too_close_to_tell": 10}}, "all methods": {"on_each_member's_sign": {"agree": 23, "disagree": 0, "too_close_to_tell": 1}, "on_each_pair's_order": {"agree": 254, "disagree": 7, "too_close_to_tell": 15}}, "HSE06-D3(BJ) against r²SCAN+rVV10": {"on_each_member's_sign": {"agree": 24, "disagree": 0}, "on_each_pair's_order": {"agree": 265, "disagree": 1, "too_close_to_tell": 10}, "mean_difference": 0.301, "mean_absolute_difference_as_percent_of_the_mean_size": 5.0, "mean_absolute_difference_in_changes_between_members_as_percent_of_their_mean_size": 4.4}, "rev-vdW-DF2 against r²SCAN+rVV10": {"on_each_member's_sign": {"agree": 24, "disagree": 0}, "on_each_pair's_order": {"agree": 269, "disagree": 0, "too_close_to_tell": 7}, "mean_difference": 0.351, "mean_absolute_difference_as_percent_of_the_mean_size": 5.9, "mean_absolute_difference_in_changes_between_members_as_percent_of_their_mean_size": 7.1}, "RPBE against r²SCAN+rVV10": {"on_each_member's_sign": {"agree": 23, "disagree": 0, "too_close_to_tell": 1}, "on_each_pair's_order": {"agree": 257, "disagree": 7, "too_close_to_tell": 12}, "mean_difference": 0.973, "mean_absolute_difference_as_percent_of_the_mean_size": 16.3, "mean_absolute_difference_in_changes_between_members_as_percent_of_their_mean_size": 13.1}, "ωB97M-V on a cluster against r²SCAN+rVV10": {"on_each_member's_sign": {"agree": 3, "disagree": 0}, "on_each_pair's_order": {"agree": 2, "disagree": 0, "too_close_to_tell": 1}, "mean_difference": -0.0467, "mean_absolute_difference_as_percent_of_the_mean_size": 0.7, "mean_absolute_difference_in_changes_between_members_as_percent_of_their_mean_size": 9.6}, "CCSD(T) on a cluster against r²SCAN+rVV10": {"on_each_member's_sign": {"agree": 2, "disagree": 0}, "on_each_pair's_order": {"agree": 0, "disagree": 0, "too_close_to_tell": 1}, "mean_difference": 0.02, "mean_absolute_difference_as_percent_of_the_mean_size": 0.8, "mean_absolute_difference_in_changes_between_members_as_percent_of_their_mean_size": null}}}]}